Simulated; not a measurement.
{"formula": "Cs2CaAt2Cl2", "space_group": "I4/mmm", "property": "refractive index and optical absorption", "method": {"name": "r²SCAN+rVV10 by independent particles, moved to HSE06's gap, without excitons, local fields, phonons or spin–orbit coupling", "program": "dft", "known_error": "In our tests on 54 crystals with direct gaps over 1.2 eV, it missed the refractive index measured below the gap by 3% on average, while Abbe numbers were about a quarter too high, and absorption near the edge was often only half the measured."}, "notes": ["If p, d or f levels of At form a band edge, spin–orbit coupling mixes them, which can shrink the spread between polarisations.", "The onsets rest on HSE06's gap, which is too narrow in such halides, and leave out excitons, which lower a real edge and so take back part of that error. In our tests on five, that gap lay from 1.5 eV under the measured edge of absorption to 0.3 above it.", "The remaining notes are on the crystal's structure and ground state.", "Nearly all the compounds of At from which the hull is built are copies of like elements' compounds, so a missing competing phase is likelier than usual.", "Spin–orbit coupling, left out unless a result names it, is strong in At. In our r²SCAN tests it raised four astatides' formation energies by 0.2 eV per At atom, lowered KAtF₄'s by as much, and narrowed the astatides' gaps by up to 0.9 eV.", "The gap in r²SCAN+rVV10 is typically 20 to 30% too narrow, by our tests.", "With spin–orbit coupling a gap in r²SCAN+rVV10 is usually too narrow, so it needn't be nearer the real one than the gap without."], "caution": "Some of these results are doubtful; see the notes after them.", "structure": {"cell": {"a": 5.464, "c": 19.151}, "sites": [["Cs", "4e", 0, 0, 0.3718], ["Ca", "2a", 0, 0, 0], ["At", "4e", 0, 0, 0.1679], ["Cl", "4c", 0, 0.5, 0]], "relaxed_in": "r²SCAN+rVV10", "starting_structure": "a guess, made by putting other elements into another crystal's structure, with its cell estimated from like compounds, by learned potentials and a fit to DFT's volumes"}, "values": {"refractive_index_at_long_wavelengths": 1.83, "electronic_permittivity": 3.34, "refractive_index_at_589_nm": 1.87, "refractive_index_at_589_nm_by_polarisation": {"across c": 1.86, "along c": 1.9}, "birefringence_at_long_wavelengths": 0.04, "birefringence_at_589_nm": 0.048, "abbe_number": 25, "onset_of_direct_absorption_at_1_per_μm_eV": 4.66, "onset_above_band_gap_eV": 0.04, "onset_of_direct_absorption_at_10_per_μm_eV": 5.13, "direct_absorption_at_589_nm_per_μm": 0, "efficiency_of_an_ideal_solar_cell_0.5_μm_thick_by_direct_absorption_percent": 0.0}, "ground_state": {"method": "r²SCAN+rVV10", "program": "dft", "energy_above_hull_meV_per_atom": 0, "magnetic_order": "none"}, "notes_on_the_results": {"notes": ["Every transition is moved up by 0.39 eV, which makes the least direct gap 4.62 eV, as in HSE06. That is also its band gap.", "The transition across r²SCAN+rVV10's least direct gap, at Γ, is allowed: its Kane energy 2|p|²/m is 5.18 eV, as a mean over polarisations (7.8 across c and 0.00 along c). That is summed over the 2 transitions within about 0.03 eV of the lowest.", "Some polarisation reaches 1 per μm at 4.64 eV, and at 4.85 eV all of them do, a spread of 0.21 eV. By axis, it is first reached at 4.64 eV across c and 4.85 eV along c.", "Up to 12 eV, the mean ε₂, smoothed by 0.1 eV, has peaks of 3.8 at 5.7 eV, 5.1 at 7.1 eV, 4.6 at 7.7 eV and 2.9 at 9.4 eV.", "Spin–orbit coupling, which is left out, narrows the least direct gap by 0.89 eV, and may move the onsets by as much."]}, "run_times": {"this_property": ["HSE06 single point with band energies (7 atoms, 25 k-points, bands at 4 k-points): 23 s on 16 vCPUs (Intel Xeon).", "r²SCAN+rVV10 single point with independent-particle optics, 2 runs (7 atoms, 75 k-points): 43 s (1 k-point for the optics, 28 empty bands) and 3.4 min (53 empty bands, k·p interpolation between the k-points) on 4 vCPUs (Intel Xeon).", "Together these used 23 vCPU-minutes."]}}